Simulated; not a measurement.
{"formula": "W3Te2S4", "space_group": "P3m1", "property": "relaxed structure and formation energy", "method": {"name": "r²SCAN+rVV10", "program": "our DFT code", "known_error": "On layered crystals in our tests, it missed measured formation enthalpies by 0.08 eV per atom and volumes by 1.9% on average. Its competing phases and elements may have used any of our builds. Put on one zero, their energies agreed within 0.13 meV per atom in nine of ten, but about one magnetic run in fifty ended in another state."}, "notes": ["A learned potential took the relaxation's first steps, and DFT finished it. No distortion of lower symmetry was looked for, except any that an order of spins or orbitals brings, so the crystal may be unstable against one.", "The hull is built from a list of measured and predicted phases of these elements, in the same method. Most of those were relaxed by a learned potential and then loosely by DFT, which in a few left the potential's cell as it was.", "In our tests the cohesive energies of 22 transition metals missed by 0.4 eV per atom on average, and a compound carries its elements' errors in proportion.", "A label such as W1 counts that element's sites, in the structure's order.", "The formation energy is relative to bcc W, trigonal Te and orthorhombic S₈."], "caution": "Some of these results are doubtful; see the notes after them.", "values": {"formation_energy_eV_per_atom": -0.55, "energy_above_hull_meV_per_atom": 99, "cohesive_energy_eV_per_atom": 5.27, "band_gap_eV": 0.0, "states_at_fermi_level_per_eV_per_atom": 0.07, "unenhanced_sommerfeld_coefficient_mJ_per_K2_per_mol_of_atoms": 0.16, "density_g_per_cm3": 8.23, "volume_Å3_per_atom": 20.97, "magnetic_order": "none", "formation_energy_with_spin_orbit_eV_per_atom": -0.524, "band_gap_with_spin_orbit_eV": 0.0, "states_at_fermi_level_with_spin_orbit_per_eV_per_atom": 0.08, "dimensions_of_bonding": 2, "is_polar": true, "nearest_neighbours_Å": {"W–S": 2.43, "W–Te": 2.69}, "neighbours": {"W1": "6 Te at 2.69 Å and 6 W at 3.28 Å [WTe₆ trigonal prism]", "W2 and W3": "6 S at 2.43 Å and 6 W at 3.28 Å [WS₆ trigonal prism]", "Te1 and Te2": "3 W at 2.69 Å", "S1, S2, S3 and S4": "3 W at 2.43 Å"}, "lowest_mixture_of_other_formulas": [{"formula": "WS2", "space_group": "P6_3/mmc", "share_of_atoms": 0.667, "formation_energy_eV_per_atom": -0.916, "structure_is_from": "the Materials Project"}, {"formula": "WTe2", "space_group": "Pmn2_1", "share_of_atoms": 0.333, "formation_energy_eV_per_atom": -0.115, "structure_is_from": "the Materials Project"}], "energy_above_that_mixture_meV_per_atom": 99}, "structure": {"cell": {"a": 3.278, "c": 20.281}, "sites": [["W", "1a", 0, 0, 0], ["W", "1a", 0, 0, 0.3631], ["W", "1b", "1/3", "2/3", 0.667], ["Te", "1b", "1/3", "2/3", 0.0941], ["Te", "1b", "1/3", "2/3", 0.9058], ["S", "1a", 0, 0, 0.5917], ["S", "1a", 0, 0, 0.7424], ["S", "1b", "1/3", "2/3", 0.2878], ["S", "1b", "1/3", "2/3", 0.4384]], "relaxed_in": "r²SCAN+rVV10", "before_relaxation": {"source": "a calculated one from the Alexandria database", "space_group": "P3m1", "cell": {"a": 3.3, "c": 22.396}, "sites": [["W", "1a", 0, 0, 0], ["W", "1a", 0, 0, 0.362], ["W", "1b", "1/3", "2/3", 0.6709], ["Te", "1b", "1/3", "2/3", 0.0861], ["Te", "1b", "1/3", "2/3", 0.9139], ["S", "1a", 0, 0, 0.6024], ["S", "1a", 0, 0, 0.7394], ["S", "1b", "1/3", "2/3", 0.2935], ["S", "1b", "1/3", "2/3", 0.4306]]}}, "notes_on_the_results": {"notes": ["The values with spin–orbit coupling rest on a further run, with no atom moved. All the others leave it out. In our tests on six compounds, our DFT code and VASP differed by 0.01 eV per atom on average in the coupling's effect on the formation energy. The coupling's change in the states at the Fermi level is only rough, above all near a band's edge, since its tetrahedra aren't corrected for the bands' curvature. The states vary steeply with energy near the Fermi level, so their average can be far from the density at that level itself.", "The states at the Fermi level are averaged over about 0.1 eV. Its bands overlap so little that this average may be what gives it most of them, so they and the Sommerfeld coefficient are only rough.", "Through its 6 Te, W1 shares edges with 6 W. Through their 6 S, W2 and W3 each share edges with 6 W.", "The strongest bonds, judged by their lengths, form layers, and the shortest contact between those is S–S at 3.64 Å.", "Another structure of this formula, one from the Materials Project in space group P-6m2, lies 14 meV per atom above the crystal.", "No lower state came from starting with parallel spins.", "Any gap is under 0.05 eV, as the valence and conduction bands touch or nearly do. They are at most 0.01 eV apart.", "With spin–orbit coupling any gap is at most 0.01 eV.", "Its bands, in r²SCAN+rVV10, touch or overlap only slightly, and that functional can close a real gap.", "The ground state's energy and bands, with and without spin–orbit coupling, are from runs with 0.005 eV of smearing, since a wider one can hold a slight gap open. Its structure was relaxed with 0.05 eV."]}, "run_times": {"relaxation_and_ground_state": ["The learned potential PET-MAD, first guess at the structure, which DFT may not use (9 atoms): 14 s on 4 vCPUs (AMD EPYC).", "Our DFT code, r²SCAN+rVV10 single point, 6 runs (9 atoms): from 6 s (225 k-points, light settings) to 11 s (225 k-points, spin-polarised, light settings) on 4 vCPUs (AMD EPYC), summing to 53 s.", "Our DFT code, r²SCAN+rVV10 relaxation, 3 runs (9 atoms): from 8 s (144 k-points, 7 steps) to 15 s (450 k-points, 4 steps) on 16 vCPUs, summing to 37 s.", "Our DFT code, r²SCAN+rVV10 single point with band energies (9 atoms, 288 k-points, bands at 174 k-points): 24 s on 16 vCPUs (AMD EPYC).", "Our DFT code, r²SCAN+rVV10 single point with band energies (9 atoms, 288 k-points, bands at 31 k-points): 13 s on 4 vCPUs (AMD EPYC).", "Our DFT code, r²SCAN+rVV10+SOC single point with band energies (9 atoms, 200 k-points, bands at 11 k-points): 13 s on 16 vCPUs (AMD EPYC).", "Our DFT code, r²SCAN+rVV10+SOC single point with density of states (9 atoms, 144 k-points, 1,152-point k-mesh for the density of states): 66 s on 16 vCPUs (AMD EPYC).", "Our DFT code, r²SCAN+rVV10+SOC single point with density of states (9 atoms, 144 k-points, 1,152-point k-mesh for the density of states): 9.3 min on 4 vCPUs (Intel Xeon).", "Our DFT code, r²SCAN+rVV10 single point (9 atoms, 450 k-points): 1.8 min on 4 vCPUs (Intel Xeon).", "Our DFT code, r²SCAN+rVV10 single point with band energies, 4 runs (9 atoms, 288 k-points): from 68 s (bands at 49 k-points) to 2.4 min (bands at 482 k-points) on 4 vCPUs (Intel Xeon), summing to 6.0 min.", "Our DFT code, r²SCAN+rVV10 single point with density of states (9 atoms, 144 k-points, 1,152-point k-mesh for the density of states): 69 s on 4 vCPUs (Intel Xeon).", "Our DFT code, r²SCAN+rVV10+SOC single point with band energies (9 atoms, 144 k-points, bands at 11 k-points): 76 s on 4 vCPUs (Intel Xeon).", "Together these used 2.0 vCPU-hours."]}}